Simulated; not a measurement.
{"formula": "W3Mo8", "space_group": "C2/m", "property": "orbital make-up of the electronic states", "method": {"name": "r²SCAN, with Löwdin's projections of the states", "program": "our DFT code", "known_error": "In our tests on 61 crystals, our DFT code and VASP agreed within 0.05 eV on a centre and 1 point on a share nine times in ten, but another choice of orbitals often changes a share by 10 to 60% of itself, and typically moves a centre by 0.1 eV, or by 0.3 for an early metal's d and 0.7 for a metal's p."}, "notes": ["Our DFT code projects the states on free atoms' orbitals, made orthogonal by Löwdin's method, and our own script averages over energy, so counts and shares are approximate.", "A shell's centre is the mean energy of the middle 80% of its filled states, over all its element's atoms, and its marks are the means around their 10% and 90% points. Its count includes its share of the bonds, so a formally empty shell has one too.", "Energies are from the Fermi level, and states are counted down to −17 eV. A shell may have gaps between its marks, so its centre is a mean and needn't be a level. Weight in a distant band can pull a mark far out, and the centre too.", "Densities of states are of both spins, and are converged to about 5%, except beside narrow peaks and in dips. Those at the Fermi level are averaged over about 0.1 eV, so beside a steep edge they take in its tail.", "The rest of the states lies in shells that aren't named, such as most elements' outer s, or in no orbital, as between the atoms. Most metals' empty p shells aren't projected on, so their neighbours' counts and shares take in part of that weight.", "These states are calculated without spin–orbit coupling, which would split W 5d."], "values": {"filled_shells": {"W 5d": {"electrons_per_atom": 4.8, "centre_eV": -3.11, "lower_mark_eV": -5.0, "upper_mark_eV": -1.2}, "Mo 4d": {"electrons_per_atom": 5.2, "centre_eV": -3.04, "lower_mark_eV": -5.0, "upper_mark_eV": -1.2}}, "states_at_the_fermi_level_per_eV_per_atom": 0.5, "mean_states_per_eV_per_atom_in_ranges_from_the_fermi_level": {"−1.5 to 0 eV": 0.52, "−0.3 to 0 eV": 0.46, "0 to 0.3 eV": 0.6, "0 to 1.5 eV": 0.86}, "shares_at_the_fermi_level_percent": {"Mo 4d": 67, "W 5d": 20, "the rest": 13}, "states_at_the_fermi_level_per_eV_per_atom_of_its_element": {"W 5d": 0.37, "Mo 4d": 0.46}}, "structure": {"cell": {"a": 9.978, "b": 3.156, "c": 11.377, "beta": 105.27}, "sites": [["W", "2a", 0, 0, 0], ["W", "4i", 0.0911, 0, 0.6363], ["Mo", "4i", 0.1818, 0, 0.2727], ["Mo", "4i", 0.2728, 0, 0.9092], ["Mo", "4i", 0.3638, 0, 0.5457], ["Mo", "4i", 0.4546, 0, 0.1818]], "relaxed_in": "r²SCAN", "starting_structure": "a calculated one from the Alexandria database"}, "ground_state": {"method": "r²SCAN", "program": "our DFT code", "energy_above_hull_meV_per_atom": 3, "magnetic_order": "none"}, "notes_on_the_results": {"notes": ["Within 1.5 eV of the Fermi level the density of states, per eV and atom and averaged over about 0.1 eV, is highest (1.17) at the upper end of that range. Within 1.5 eV of the Fermi level it is lowest (0.44) at −0.50 eV."]}, "run_times": {"this_property": ["Our DFT code, r²SCAN single point with density of states (11 atoms, 12×12×12 k-mesh, 22×22×22 k-mesh for the density of states): 3.6 min on 16 vCPUs (AMD EPYC)."]}}